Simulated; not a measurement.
{"formula": "VSe", "space_group": "P6_3/mmc", "property": "infrared spectrum", "method": {"name": "r²SCAN, from the harmonic vibrations at Γ and the Born charges, with those charges from Berry phases, and with the electronic permittivity in HSE06", "program": "dft", "known_error": "In our tests of r²SCAN on 200 measured infrared and Raman lines of 41 crystals, half of the frequencies were within 1.6% and nine in ten within 7%, soft ones worst, but no intensity was compared with a measurement; none of those tests was on a magnet."}, "notes": ["The magnetic order has less symmetry than the atoms, and the modes are averaged over its domains, so any splitting that it causes is left out.", "The lines are at their harmonic, transverse frequencies. Stability away from Γ wasn't calculated. Intensities are areas, averaged over directions and for a mole of the formula as it's written. A relative one has the largest as 100, and is null where symmetry forbids the line. Brackets give the direction of the field that is absorbed. Only the main shares of the kinetic energy are given. A line with no motion named may still stretch bonds.", "The remaining notes are on the crystal's structure and ground state.", "A non-collinear magnetic order, of which none was calculated, may be lower.", "r²SCAN can choose the wrong magnetic order, or give one to a crystal that really has none."], "caution": "Some of these results are doubtful; see the notes after them.", "structure": {"cell": {"a": 3.75, "c": 6.048}, "sites": [["V", "2a", 0, 0, 0], ["Se", "2c", "1/3", "2/3", 0.25]], "relaxed_in": "r²SCAN", "starting_structure": "a measured one from the Crystallography Open Database"}, "values": {"infrared_active_lines": 2, "strongest_line_cm-1": 204, "its_intensity_km_per_mol": 108, "total_intensity_km_per_mol": 205, "highest_polar_longitudinal_frequency_cm-1": 274, "lines": [{"frequency_cm-1": 173, "symmetry": "E2g", "relative_intensity": null, "raman_active": true, "kinetic_energy": "Se 100%"}, {"frequency_cm-1": 189, "symmetry": "B1g", "relative_intensity": null, "raman_active": false, "kinetic_energy": "Se 100%"}, {"frequency_cm-1": 192, "symmetry": "E2u", "relative_intensity": null, "raman_active": false, "kinetic_energy": "V 100%"}, {"frequency_cm-1": 204, "symmetry": "A2u (∥ c)", "relative_intensity": 100, "raman_active": false, "kinetic_energy": "V 61%, Se 39%", "motion": "stretches V–Se"}, {"frequency_cm-1": 217, "symmetry": "B2u", "relative_intensity": null, "raman_active": false, "kinetic_energy": "V 100%"}, {"frequency_cm-1": 258, "symmetry": "E1u (⊥ c)", "relative_intensity": 89, "raman_active": false, "kinetic_energy": "V 61%, Se 39%", "motion": "stretches V–Se"}]}, "ground_state": {"method": "r²SCAN", "program": "dft", "energy_above_hull_meV_per_atom": 0, "magnetic_order": "antiferromagnetic"}, "notes_on_the_results": {"notes": ["The field's k-mesh was a little too coarse. So HSE06's response is corrected by half of the change that PBEsol+U shows from that mesh to a converged one, since HSE06's electronic permittivity changed by about that share in our tests. Uncorrected, the mean electronic permittivity is 8.14. In our tests HSE06's electronic permittivity was 5% below the measured one in MnO, and 7 to 25% below PBEsol+U's in four oxides.", "By symmetry, the optical modes are E2g, seen in Raman spectra alone; A2u + E1u, seen in infrared spectra alone; and B1g + B2u + E2u, seen in neither.", "The second strongest line, at 258 cm⁻¹, is 89% as strong as the strongest, so a small error could make them change places.", "The Born charges, as means over directions and each element's atoms, are 1.44 for V and −1.44 for Se.", "The remaining notes are on the crystal's structure and ground state.", "Its volume ends 11% larger than in the measured structure from which it began, which is beyond the usual error.", "In its magnetic order, a distortion strains the crystal by up to 0.9% and shifts atoms by up to 0.08 Å, which is averaged out in the structure that is given.", "Without a U, the gap in r²SCAN of a compound with moments on an open d shell can be several times too narrow."]}, "run_times": {"this_property": ["r²SCAN finite-difference Γ-point phonons with their ground state (16 atoms, 96 k-points, spin-polarised): 6.3 min on 16 vCPUs (AMD EPYC).", "r²SCAN single point with Berry-phase polarisation, 8 runs (16 atoms, 180 k-points, spin-polarised): 96 s to 5.6 min each on 16 vCPUs, summing to 30 min.", "HSE06 single point (16 atoms, 36 k-points, spin-polarised): 2.5 min on 16 vCPUs (AMD EPYC).", "HSE06 DFPT permittivity and Born charges with their ground state (16 atoms, 36 k-points, spin-polarised): 33 min on 32 vCPUs (AMD EPYC).", "PBEsol+U single point, 2 runs (16 atoms, spin-polarised): 26 s (36 k-points) and 32 s (150 k-points) on 4 vCPUs.", "PBEsol+U single point with band energies, 4 runs (16 atoms, 150 k-points, spin-polarised): from 16 s (bands at 61 k-points) to 26 s (bands at 74 k-points) on 16 vCPUs (AMD EPYC), summing to 84 s.", "PBEsol+U DFPT permittivity and Born charges with their ground state (16 atoms, 36 k-points, spin-polarised): 2.8 min on 16 vCPUs (AMD EPYC).", "PBEsol+U DFPT permittivity and Born charges with their ground state (16 atoms, 54 k-points, 360-point k-mesh for the field's response in a reduced basis, spin-polarised): 6.6 min on 32 vCPUs (Intel Xeon).", "Together these used 32 vCPU-hours."]}}